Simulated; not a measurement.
{"formula": "Y2PS", "space_group": "P4/mmm", "property": "electric field gradients and quadrupole couplings", "method": {"name": "r²SCAN", "program": "dft", "known_error": "In our tests on 74 crystals, 83 quadrupole couplings of various elements lay typically 10% from the measured ones, and within 25% four times in five, though small ones can be far off."}, "notes": ["The gradients are for atoms at rest. Vzz is the tensor's principal value of largest size. A coupling is the size of eQVzz/h, for the isotope's tabulated quadrupole moment Q (Stone, IAEA, INDC(NDS)-0833, 2021). A site's number counts its element's sites in the structure's order."], "caution": "Some of these results are doubtful; see the notes after them.", "structure": {"cell": {"a": 3.962, "c": 5.595}, "sites": [["Y", "1a", 0, 0, 0], ["Y", "1d", 0.5, 0.5, 0.5], ["P", "1b", 0, 0, 0.5], ["S", "1c", 0.5, 0.5, 0]], "relaxed_in": "r²SCAN", "starting_structure": "a calculated one from the Alexandria database"}, "values": {"sites": {"Y1": {"Vzz_1e21_V_per_m2": -6.55, "asymmetry": 0.0}, "Y2": {"Vzz_1e21_V_per_m2": 6.14, "asymmetry": 0.0}, "P": {"Vzz_1e21_V_per_m2": 0.39, "asymmetry": 0.0}, "S": {"Vzz_1e21_V_per_m2": -0.83, "asymmetry": 0.0, "Vzz_axis": "along c (towards a neighbouring Y)", "isotope": "33S", "quadrupole_coupling_size_MHz": 1.39, "highest_NQR_line_MHz": 0.696}}}, "ground_state": {"method": "r²SCAN", "program": "dft", "energy_above_hull_meV_per_atom": 0, "magnetic_order": "none"}, "notes_on_the_results": {"notes": ["By Löwdin's projections, S's p orbital along the axis of Vzz holds 1.59 electrons, and the two across it 1.58 each on average. These counts move charge from anions to cations, so they compare only between sites with like neighbours, and to about 0.03 electron. In our tests an imbalance of under 0.2 electron followed the gradient poorly.", "At Y1, Y2 and P, a coarser mesh of k-points may change the gradient by up to a quarter, or by 0.04 × 10²¹ V/m² where it is small."]}, "run_times": {"this_property": ["r²SCAN single point with electric field gradients (4 atoms, 10,976 k-points): 9 s on 16 vCPUs (AMD EPYC).", "r²SCAN single point with electric field gradients (4 atoms, 4,500 k-points): 18 s on 4 vCPUs (AMD EPYC).", "r²SCAN single point (4 atoms, 2,304 k-points): 16 s on 4 vCPUs (AMD EPYC).", "Together these used 4.7 vCPU-minutes."]}}